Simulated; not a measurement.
{"formula": "Sr4Pd3Ag", "space_group": "Pmm2", "property": "optical response and colour of a metal", "method": {"name": "r²SCAN", "program": "dft", "known_error": "In our tests on 21 metals, its reflectance near 633 nm missed the measured one by 4 percentage points in the median, but by 19 to 28 in copper, TiN and AuAl₂, and in an earlier test by 38 in VN."}, "notes": ["The spectrum is that of independent particles, without local fields or spin–orbit coupling. The free electrons' damping isn't calculated, but taken as 0.1 eV. The transitions between bands are smeared by 0.1 eV, and their lifetimes, which would smooth peaks and dips, are left out.", "A reflectance is a flat surface's at normal incidence, and the colour is that of its mirror reflection in daylight. They and ε are means over polarisations. The film is free-standing and has that mean ε, and the sunlight is AM1.5G. The sphere is far smaller than the wavelength, and a value for a range is a mean over photon energy.", "The lowest plasmon is taken as the first energy at which ε₁ rises through zero with an ε₂ under 2, or under 5 if that zero is sharp. The strongest peak of energy loss can lie far higher."], "values": {"unscreened_plasma_energy_of_free_electrons_eV": 3.48, "least_unscreened_plasma_energy_over_polarisations_eV": 3.13, "polarisation_of_plasmon_and_onset": "along b", "lowest_plasmon_eV": 6.29, "interband_onset_eV": null, "reflectance_percent": {"450 nm": 45, "550 nm": 48, "633 nm": 50, "650 nm": 50}, "permittivity_at_633_nm": {"ε1": -2.1, "ε2": 13}, "interband_ε2": {"0.5 eV": 11, "0.75 eV": 20, "1 eV": 23, "1.25 eV": 19, "1.5 eV": 15, "2 eV": 13, "3 eV": 6.8, "5 eV": 3.1}, "plasmonic_quality_−ε1/ε2_at_633_nm": 0.16, "colour_CIELAB": {"L*": 75, "a*": 2, "b*": 4, "C*": 5}, "sunlight_absorbed_by_an_opaque_piece_percent": 49, "daylight_through_a_10_nm_film_percent": 39, "width_of_hyperbolic_range_eV": 0.0, "absorption_of_a_small_sphere_in_water_um2_per_um3": {"400 to 700 nm": 27, "700 to 1350 nm": 7.9}, "mean_interband_ε2_from_800_to_2500_nm": 19}, "structure": {"cell": {"a": 4.272, "b": 4.585, "c": 11.514}, "sites": [["Sr", "1a", 0, 0, 0], ["Sr", "1b", 0, 0.5, 0.2912], ["Sr", "1c", 0.5, 0, 0.5072], ["Sr", "1d", 0.5, 0.5, 0.772], ["Pd", "1a", 0, 0, 0.7148], ["Pd", "1b", 0, 0.5, 0.5699], ["Pd", "1c", 0.5, 0, 0.2142], ["Ag", "1d", 0.5, 0.5, 0.0758]], "relaxed_in": "r²SCAN", "starting_structure": "a calculated one from the Alexandria database"}, "ground_state": {"method": "r²SCAN", "program": "dft", "energy_above_hull_meV_per_atom": 0, "magnetic_order": "none"}, "notes_on_the_results": {"notes": ["The free electrons' plasma energy is 3.48 eV (3.1 along a, 4.0 along b and 3.2 along c). The plasmon is given for light polarised along b, where the crystal conducts best. That polarisation's ε₁ first rises through zero at 0.73 eV, but with an ε₂ of 27 that is too damped to count as a plasmon. The lowest zero that is sharp, or has little loss, is the plasmon at 6.29 eV. By axis, the lowest plasmons are: none under 8 eV (a zero at 0.74 eV is too damped) along a, 6.29 eV (a zero at 0.73 eV is too damped) along b and 7.07 eV (a zero at 0.70 eV is too damped) along c.", "Up to 8 eV, the mean ε₂ of the transitions between bands has a local peak of 23 at 1.0 eV. For light polarised along b, the ε₂ of the transitions between bands is already over 1 at 0.3 eV, the lowest energy that is looked at, so no onset is given. A clear window, in which it stays under 1 just above the plasmon, is looked for only where the plasmon lies under 5 eV.", "At 633 nm, by axis, ε is 1.7 + 12i along a, −5.9 + 14i along b and −2.0 + 13i along c. Depending on the polarisation, it reflects 43% along a, 58% along b and 49% along c, a contrast of 15 points.", "The absorption of a small sphere of it in water has no strong, clear peak between 0.5 and 5 eV, but rises to 115 μm² per μm³ by 5 eV. The sphere's plasmon needs ε₁ near −3.5 and a small ε₂.", "From 6.30 eV to 7.06 eV, ε₁ is negative for one polarisation and positive for another, and that is the widest of several such stretches. But to count as hyperbolic it has to be larger in size than ε₂ in both, and no such range is 0.05 eV wide. Within that stretch it comes nearest at 6.76 eV, where ε is 0.13 + 2.3i along a, 0.33 + 1.5i along b and −0.38 + 1.7i along c."]}, "run_times": {"this_property": ["r²SCAN single point with independent-particle optics (8 atoms, 288 k-points, 97 empty bands, k·p interpolation between the k-points): 36 min on 4 vCPUs (AMD EPYC)."]}}